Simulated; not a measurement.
{"formula": "HfNiSn", "space_group": "F-43m", "property": "the elastic constants, and the bulk, shear and Young's moduli", "method": {"name": "small strains, starting from the crystal as relaxed in LDA", "program": "our DFT code", "run_in": "LDA", "as_run": ["Our DFT code strained the relaxed crystal, in LDA."], "in_general": "The cell is strained slightly along each independent direction, its atoms are relaxed, and the elastic constants are read from the stresses, in the ground state's own method and magnetic order. The moduli are Hill's means for a dense polycrystal at 0 K. They say how a perfect crystal gives at first, and nothing of when it yields or breaks. Our DFT code, VASP or ABINIT gives the forces and stresses, and our own scripts fit the constants to them. Outside our DFT code they also relax the atoms, and they correct VASP's stress for its cutoff."}, "notes": ["Our DFT code strained the relaxed crystal, in LDA."], "structure": {"cell": {"a": 5.983}, "sites": [["Hf", "4a", 0, 0, 0], ["Ni", "4c", 0.25, 0.25, 0.25], ["Sn", "4b", 0.5, 0.5, 0.5]], "relaxed_in": "LDA", "starting_structure": "a calculated one from the Materials Project"}, "values": {"bulk_modulus_in_GPa": 150, "shear_modulus_in_GPa": 88, "Young's_modulus_in_GPa": 222}, "notes_on_the_results": {"notes": ["Elastic constants in GPa (atoms relaxed under strains of about 1%): C₁₁ = 281, C₁₂ = 84.9, C₄₄ = 82.5.", "A polycrystal, by Hill's mean: bulk modulus 150 GPa, shear modulus 88.5 GPa, Young's modulus 222 GPa, Poisson's ratio 0.25."]}, "run_times": {"this_calculation": ["Our DFT code, LDA relaxation in a fixed cell for the elastic constants, 2 runs (3 atoms, 18×18×18 k-mesh, 5 steps): 26 to 62 s each on 16 vCPUs."]}}